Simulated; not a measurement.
{"formula": "TiMoTe3F", "space_group": "P3m1", "property": "Bader charges", "method": {"name": "r²SCAN+rVV10, with Bader's analysis of the density", "program": "our DFT code", "known_error": "In our tests on over 100 crystals, our DFT code's and VASP's mean charges of an element differed by 0.01 e in the median, and by about 0.3 e at most, in perchlorates, where our DFT code's match a calculation with all the electrons."}, "notes": ["Sites are numbered by element in the order of the structure's list, and are given only where an element's atoms differ by 0.05 e or more.", "A Bader charge is not an oxidation state: in a salt it's usually smaller, and in an alloy it also counts how the atoms share the space.", "Our own script averages the atoms' charges, and gives any maximum of the density on a bond between two like atoms of a non-metal or metalloid to those atoms.", "The values leave out spin–orbit coupling.", "The remaining notes are on the crystal's structure and ground state.", "Without a U, the gap in r²SCAN+rVV10 of a compound with moments on an open d shell can be several times too narrow.", "With spin–orbit coupling a gap in r²SCAN+rVV10 is usually too narrow, so it needn't be nearer the real one than the gap without.", "r²SCAN+rVV10 can choose the wrong magnetic order, or give one to a crystal that really has none."], "caution": "The crystal's structure or ground state is in some doubt; see the notes after the results.", "structure": {"cell": {"a": 3.475, "c": 12.886}, "sites": [["Ti", "1a", 0, 0, 0], ["Mo", "1b", "1/3", "2/3", 0.4371], ["Te", "1a", 0, 0, 0.2966], ["Te", "1a", 0, 0, 0.5787], ["Te", "1b", "1/3", "2/3", 0.8548], ["F", "1b", "1/3", "2/3", 0.0824]], "relaxed_in": "r²SCAN+rVV10", "starting_structure": "a calculated one, made by putting other elements into a structure from the Materials Project or the Crystallography Open Database and relaxing it with the learned potential PET-OMat"}, "values": {"mean_charges_e": {"Ti": 1.5, "Mo": 0.65, "Te": -0.43, "F": -0.86}, "charges_of_unlike_sites_e": {"Te1": -0.32, "Te2": -0.31, "Te3": -0.67}, "mean_basin_volumes_Å3": {"Ti": 12.3, "Mo": 15.8, "Te": 30.6, "F": 14.9}}, "ground_state": {"method": "r²SCAN+rVV10", "program": "our DFT code", "energy_above_hull_meV_per_atom": 229, "magnetic_order": "ferromagnetic", "kind_of_order_is_decided_in_this_method": false}, "notes_on_the_results": {"notes": ["The remaining notes are on the crystal's structure and ground state.", "The crystal's relaxation moved far from the starting structure.", "The magnetic order is undecided, since the lowest states are too close to rank with confidence."]}, "run_times": {"this_property": ["Our DFT code, r²SCAN+rVV10 single point with Bader charges (6 atoms, 432 k-points, spin-polarised): 93 s on 4 vCPUs (AMD EPYC)."]}}